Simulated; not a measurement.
{"property": "adsorption energy", "adsorbate": "F", "adsorbate_name": "fluorine atom", "adsorbate_formula": "F", "surface": "amorphous SiO₂ with 4.1 OH per nm²", "series": ["Adsorption of single atoms on amorphous SiO₂ with 4.1 OH per nm², changing the element", "Adsorption of the radicals CH3, NH2, OH and F on amorphous SiO₂ with 4.1 OH per nm², changing the element", "Adsorption of F on hydroxylated amorphous oxides, changing the oxide", "Adsorption of F on hydroxylated SiO₂, changing its form and face", "Adsorption of F on the metals, nitrides and oxides that meet in selective deposition, changing the surface", "Adsorption of F on amorphous SiO₂, changing how the surface is ended"], "definition": "The energy of the slab with one adsorbate, less those of the relaxed clean slab and the free adsorbate, so that a negative one means binding. It has no zero-point, thermal or spin–orbit term.", "method": "Plane-wave PAW DFT, with a dipole correction and Gaussian smearing of 0.01 eV, extrapolated to none. r²SCAN+rVV10 relaxed the slabs at a cutoff of 570 eV with the Γ point. rev-vdW-DF2, RPBE-D3, HSE06-D3 and ωB97M-V are self-consistent single points on those structures, at 510 eV (570 for ωB97M-V). D3 is the dftd3 library's, with zero damping for RPBE and Becke–Johnson damping for HSE06. The free adsorbate is in a box, at Γ. The DFT code's cutoffs are the middle of a smooth edge, and its single points have its search for lower electronic states. Its runs with the adsorbate are spin-polarised, with the total moment held.", "slab": "The slab was cut from a glass that the learned potential PET-MAD-S 1.6 quenched from the melt, and that r²SCAN+rVV10 relaxed to zero stress. Its lower part is held, and the cut bonds there are capped with H or OH. That potential chose which silanols to condense, and annealed the top, and r²SCAN+rVV10 then chose among several forms. Its cell has 60 O, 29 Si and 12 H, and one adsorbate on one side, which is 0.69 per nm².", "search": "The learned potential PET-MAD with D3 and another learned potential proposed poses from 128 starts and 32 further moves. DFT took a few steps in 10 trials, and went on to relax 3. The search didn't look for reactions with the surface or for sites beneath it, which may lie lower. Starts were put in contact, so a barrier may lie between the gas and a structure here.", "known_errors": "Against 14 measured energies of small molecules on hydroxylated silica, r²SCAN+rVV10 failed our check. It missed them by 0.51 eV on average (95% of their mean), mostly binding too strongly, and changes between like cases by 0.30 eV (326%). The other methods' errors in the energies were 83% in rev-vdW-DF2, 78% in RPBE-D3, 101% in HSE06-D3 and 93% in ωB97M-V. All but one of those cases set a powder against the best site of a small patch of glass, which has deep hollows and strained Si. They leave out additions across a Si–O bond, by a rule made after the first results. On quartz, the one crystal, r²SCAN+rVV10's error was 5%. None of those adsorbates had F. In 76 adsorptions of molecules on silicon and, less often, its oxide and nitride, mostly weak ones, the mean differences from our values corrected to CCSD(T) were 8% (0.05 eV) for r²SCAN+rVV10, 10% for rev-vdW-DF2, 12% for ωB97M-V, 15% for RPBE-D3 and 17% for HSE06-D3. In 70 random cases, two searches that were at least as thorough as this one differed by over 0.05 eV in five (by up to 1.2 eV, or about 50%), and in a sixth only one of them found a minimum with the molecule whole. So a lower structure is missed in a few per cent or more. In 25 cases, 1.3 to 2 times the area moved the energy by 0.02 eV on average (1%), and 0.19 at most. In 27 cases on nine crystalline faces, a slab half as thick again moved it by 0.01 eV on average (1%) and 0.08 at most, but on rutile TiO₂(110) the thickness moved it by up to 0.3 eV (12%). ", "notes": ["This is one patch of 1.5 nm² of one glass, whose sites differ from each other and from other patches'. It has strained small rings, and hollows about 5 Å deep.", "The energies here count from a higher, metastable form."], "adsorption_energy_eV": {"r²SCAN+rVV10": -2.01, "rev-vdW-DF2": -2.09, "RPBE-D3": -2.03, "HSE06-D3": -1.82, "ωB97M-V": -1.84}, "the_same_from_half_of_F2_eV": {"r²SCAN+rVV10": -1.15, "rev-vdW-DF2": -0.91, "RPBE-D3": -1.05, "HSE06-D3": -1.04, "ωB97M-V": -1.02}, "in_r²SCAN+rVV10": {"geometry": {"about": "A bond here is a distance within 0.4 Å of the sum of two covalent radii, or 0.3 Å with H.", "binding": "It is bonded to 1 Si of the surface. Within the slab 1 Si–O bond opened.", "bonds_to_the_surface": {"adsorbate F to surface Si (which had bonds to 4 O)": {"ang": [1.59], "bond_index_ICOBI": [0.66]}}, "height_of_its_lowest_F_over_the_outermost_O_ang": 0.42, "largest_move_in_the_slab_but_for_H_ang": {"O": 2.4}, "shortest_distance_to_its_periodic_images_ang": 12.04}, "parts_of_the_energy_eV": {"straining_the_slab": 5.92, "joining_the_two_in_those_shapes": -7.93}, "rVV10's_term_within_the_whole_eV": 0.0, "bader_charges_e": {"net_on_the_adsorbate's_atoms": -0.87, "at_its_closest_bonds_before_and_after": {"surface Si (which had bonds to 4 O)": [3.34, 3.36]}}, "shift_of_the_vacuum_level_on_adsorption_eV": -0.42, "moments_muB": {"free_adsorbate": 1.0, "clean_slab": 0.0, "slab_with_the_adsorbate": 1.0, "of_which_on_the_adsorbate_by_hirshfeld": 0.0, "largest_on_an_atom_of_the_slab": {"O": 0.86}}, "vibrations": {"about": "Harmonic and unscaled. The slab is fixed but for atoms bonded to the adsorbate (unless 6.5 or more times as heavy as their partner), so some modes are partly the slab's. The zero-point change is with all of it fixed. The adsorbed list has only modes with over 12% of their kinetic energy on the adsorbate. Modes against the surface are rough, and those under 100 cm⁻¹ aren't listed.", "adsorbed_per_cm": [913], "change_of_zero_point_energy_on_adsorption_eV": 0.07}, "other_relaxed_structures": [{"binding": "It has become HF (with H from the slab, with no bond to the surface). Within the slab 1 O–H bond opened.", "energy_from_the_same_zero_eV": -1.0}], "structure": {"about": "In Å, from the slab's nearest atom, with z along the outward normal.", "cell_ang": [[12.048, 0.0, 0.0], [-0.184, 12.041, 0.0], [0.0, 0.0, 28.0]], "adsorbate": ["F -0.65 1.40 0.38"], "nearest_atoms_of_the_slab": ["Si 0.00 0.00 0.00", "O 1.57 0.29 -0.27", "O -0.75 -0.61 -1.29", "O -0.22 -1.07 1.20", "H -2.55 2.48 -1.48", "H 0.19 -0.94 2.05", "H 0.36 4.34 0.36", "O -0.27 3.25 -2.29", "H -3.46 0.28 -0.97", "O -3.45 2.25 -1.25", "O -3.34 -0.66 -0.75", "Si -2.13 -1.50 -1.40", "O 1.50 1.28 -2.68", "Si 2.40 0.43 -1.65", "O 0.46 4.95 -0.38", "O 0.84 -2.24 -3.58"]}}, "orbital_levels_from_the_vacuum_eV": {"about": "A thin slab's edges differ from a thick crystal's, and may be those of either face. An empty level within 1.2 eV of the vacuum is left out.", "r²SCAN+rVV10": {"clean_slab_over_the_whole_zone": {"highest_filled": -8.15, "lowest_empty": -1.94}, "free_adsorbate": {"highest_filled": -10.74, "lowest_empty": -8.07}, "with_the_adsorbate_on_the_mesh": {"highest_filled": -7.81, "lowest_empty": -5.89, "shares_of_those_on_the_adsorbate": [0.0, 0.0]}}, "HSE06": {"clean_slab_over_the_whole_zone": {"highest_filled": -9.09, "lowest_empty": -1.75}, "free_adsorbate": {"highest_filled": -12.13, "lowest_empty": -7.11}, "with_the_adsorbate_on_the_mesh": {"highest_filled": -8.75, "lowest_empty": -5.22, "shares_of_those_on_the_adsorbate": [0.0, 0.0]}}}, "runs_below": "They are those on the slab with its adsorbate, and any that ran out of memory. The references' had like inputs, and are left out with their warnings. The first steps were stopped after six on purpose, which the DFT code can call a failure.", "run_times": ["relaxations with a learned potential, and not DFT, 2 runs (102 atoms): 1 to 11 s each on one shared H100.", "anneals by molecular dynamics, and relaxations with a learned potential, and not DFT (102 atoms): 45 s on one shared H100.", "search for poses with the learned potential PET-MAD-S 1.6.0 and D3 (102 atoms): 775 s on 16 vCPUs (AMD EPYC).", "r²SCAN+rVV10 first steps from several poses in the DFT code, 3 runs (102 atoms): 165 to 346 s each on 8 vCPUs (AMD EPYC).", "r²SCAN+rVV10 relaxation, 3 runs (102 atoms): 58 to 286 s each on 8 vCPUs (AMD EPYC).", "r²SCAN+rVV10 forces at displaced structures, for vibrations, in the DFT code (102 atoms): 485 s on 8 vCPUs (AMD EPYC).", "r²SCAN+rVV10 single point, 3 runs (102 atoms): 100 to 246 s each on 8 vCPUs (AMD EPYC).", "rev-vdW-DF2 and RPBE single points (102 atoms): 136 s on 8 vCPUs (AMD EPYC).", "HSE06 single point (102 atoms): 24 s on one H100.", "ωB97M-V single point (102 atoms): 65 s on one H200."]}